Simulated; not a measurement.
{"formula": "Ba2NiRhGa6", "space_group": "R-3m", "property": "orbital make-up of the electronic states", "method": {"name": "r²SCAN, with Löwdin's projections of the states", "program": "our DFT code", "known_error": "In our tests on 61 crystals, our DFT code and VASP agreed within 0.05 eV on a centre and 1 point on a share nine times in ten, but another choice of orbitals often changes a share by 10 to 60% of itself, and typically moves a centre by 0.1 eV, or by 0.3 for an early metal's d and 0.7 for a metal's p."}, "notes": ["Our DFT code projects the states on free atoms' orbitals, made orthogonal by Löwdin's method, and our own script averages over energy, so counts and shares are approximate.", "A shell's centre is the mean energy of the middle 80% of its filled states, over all its element's atoms, and its marks are the means around their 10% and 90% points. Its count includes its share of the bonds, so a formally empty shell has one too.", "Energies are from the Fermi level, and states are counted down to −12 eV, or −17 for Ba 5p, Ga 4s and Ga 4p. A shell may have gaps between its marks, so its centre is a mean and needn't be a level. Weight in a distant band can pull a mark far out, and the centre too.", "Densities of states are of both spins, and are converged to about 5%, except beside narrow peaks and in dips. Those at the Fermi level are averaged over about 0.1 eV, so beside a steep edge they take in its tail.", "The rest of the states lies in shells that aren't named, such as most elements' outer s, or in no orbital, as between the atoms. Most metals' empty p shells aren't projected on, so their neighbours' counts and shares take in part of that weight.", "The empty d shell of Ba is projected on for the shares, and not for the counts.", "The d shell of Ba is wide enough to take in part of the neighbours' states, so its weight at the Fermi level can be too high.", "These states are calculated without spin–orbit coupling, which would split Ba 5p."], "structure": {"cell": {"a": 6.581, "c": 17.149}, "sites": [["Ba", "6c", 0, 0, 0.2874], ["Ni", "3a", 0, 0, 0], ["Rh", "3b", 0, 0, 0.5], ["Ga", "18h", 0.1364, 0.8636, 0.1087]], "relaxed_in": "r²SCAN", "starting_structure": "a calculated one from the Alexandria database"}, "values": {"filled_shells": {"Ba 5p": {"electrons_per_atom": 5.9, "centre_eV": -13.84, "lower_mark_eV": -14.1, "upper_mark_eV": -12.8}, "Ni 3d": {"electrons_per_atom": 8.9, "centre_eV": -2.21, "lower_mark_eV": -3.2, "upper_mark_eV": -1.1}, "Rh 4d": {"electrons_per_atom": 8.4, "centre_eV": -3.01, "lower_mark_eV": -4.9, "upper_mark_eV": -1.3}, "Ga 4s": {"electrons_per_atom": 1.2, "centre_eV": -6.43, "lower_mark_eV": -9.1, "upper_mark_eV": -3.0}, "Ga 4p": {"electrons_per_atom": 2.3, "centre_eV": -3.07, "lower_mark_eV": -8.4, "upper_mark_eV": -0.5}}, "states_at_the_fermi_level_per_eV_per_atom": 0.37, "mean_states_per_eV_per_atom_in_ranges_from_the_fermi_level": {"−1.5 to 0 eV": 0.48, "−0.3 to 0 eV": 0.35, "0 to 0.3 eV": 0.34, "0 to 1.5 eV": 0.41}, "shares_at_the_fermi_level_percent": {"Ga 4p": 51, "Rh 4d": 15, "Ba 5d": 14, "Ni 3d": 9, "Ga 4s": 6, "the rest": 5}, "states_at_the_fermi_level_per_eV_per_atom_of_its_element": {"Ba 5d": 0.25, "Ni 3d": 0.34, "Rh 4d": 0.54, "Ga 4s": 0.039, "Ga 4p": 0.31}}, "ground_state": {"method": "r²SCAN", "program": "our DFT code", "energy_above_hull_meV_per_atom": 50, "magnetic_order": "none"}, "notes_on_the_results": {"notes": ["Within 1.5 eV of the Fermi level the density of states, per eV and atom and averaged over about 0.1 eV, is highest (0.74) at −1.05 eV. It stays above half of that from −1.23 to −0.33 eV. Within 1.5 eV of the Fermi level it is lowest (0.25) at +0.40 eV."]}, "run_times": {"this_property": ["Our DFT code, r²SCAN single point with density of states, 2 runs (10 atoms, 7×7×7 k-mesh, 12×12×12 k-mesh for the density of states): 17 to 26 s each on 16 vCPUs (AMD EPYC).", "Of these, the runs added for the analysis of the shells (methods run: r²SCAN) used 4.5 vCPU-minutes.", "Of these, the runs added for the analysis of the Fermi level (methods run: r²SCAN) used 6.9 vCPU-minutes.", "A calculation may also rest on runs that weren't added for it."]}}